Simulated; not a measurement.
{"formula": "Ga2IrO6", "space_group": "Pnnm", "property": "lattice thermal conductivity", "of": {"temperature_K": 300}, "method": {"name": "harmonic phonons by finite displacements in r²SCAN", "program": "The DFT code for the forces and phonopy 4.13 for the interpolation, with our own scripts for the force constants and sums"}, "notes": ["Those differ slightly, which adds to the error of any difference between the runs, and can by itself fail a check.", "Its magnetic state has less symmetry than its space group, as has any distortion that comes with it, which can split modes, and where it makes two kinds of one named point, the softer is listed.", "The electrons are smeared by 0.15 eV, which weakens any anomaly that comes from the Fermi surface.", "The k-points can move a metal's low modes far: in our tests a denser mesh raised one by half in one metal, and made a large imaginary one real in another.", "The spectrum is that of this magnetic state, and weak moments that the real metal lacks could hide an instability.", "r²SCAN can invent an imaginary mode in a magnetic metal: in our test it gave a stable ferromagnet (hcp Co) a large one, in two programs.", "Wavevectors q are in the reciprocal axes of the conventional cell.", "The values leave out spin–orbit coupling.", "The remaining notes are on the crystal's structure and ground state.", "Without a U, r²SCAN can turn an insulating oxide or halide with moments into a metal.", "The magnetic orders were compared without spin–orbit coupling, which is strong on Ir, and can change which is lowest.", "r²SCAN can give a metal moments that are too large, or that the real one lacks, and can choose the wrong order."], "caution": "Some of these results are doubtful; see the notes after them.", "structure": {"cell": {"a": 4.509, "b": 5.14, "c": 8.326}, "sites": [["Ga", "4e", 0, 0, 0.1891], ["Ir", "2c", 0, 0.5, 0], ["O", "4g", 0.2026, 0.1684, 0], ["O", "8h", 0.231, 0.666, 0.1639]], "relaxed_in": "r²SCAN", "starting_structure": "a calculated one from the Alexandria database"}, "values": {"conductivity_W_per_m_K": null}, "ground_state": {"method": "r²SCAN", "program": "dft", "energy_above_hull_meV_per_atom": 118, "magnetic_order": "antiferromagnetic"}, "notes_on_the_results": {"notes": ["No conductivity was calculated, since the Boltzmann equation needs every phonon to be real.", "Harmonic force constants are symmetric, but those from this crystal's frozen waves depart from that by up to 0.47 eV/Å², where under 0.01 is usual. So the waves' forces are unsound, perhaps because the electrons didn't keep one state as the atoms moved, and they don't show whether the crystal would distort. None of the spectrum's numbers counts as a value.", "The imaginary modes weren't calculated again with more k-points, although too few can make one where the bands are steep.", "There are imaginary modes at 4 of the 8 wavevectors that were calculated. The lowest calculated mode is 711i cm⁻¹ at q = (1/2, 1/2, 0). It has 87% of its kinetic energy on O and 13% on Ga. O moves furthest.", "The remaining notes are on the crystal's structure and ground state.", "Spin–orbit coupling takes the ground state's density of states at the Fermi level from 0.37 to 0.27 per eV per atom."], "on_the_method": {"known_error": "This calculation's forces are unsound, so the errors that the method had in our tests don't apply to it."}}, "run_times": {"this_property": ["r²SCAN single point, 142 runs (spin-polarised): from 98 s (36 atoms, 128 k-points) to 30 min (72 atoms, 64 k-points) on 16 vCPUs, summing to 19 h.", "r²SCAN single point (36 atoms, 128 k-points, spin-polarised): 5.1 min on 16 vCPUs (AMD EPYC).", "phonopy, phonon spectrum and thermal properties from given force constants (18 atoms): 3 s on 4 vCPUs (AMD EPYC).", "phonopy, phonon density of states from given force constants (18 atoms): 2 s on 4 vCPUs (AMD EPYC).", "Together these used 306 vCPU-hours."]}}